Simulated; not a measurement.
{"formula": "KSb(SO4)2", "space_group": "P2_1/c", "property": "effective masses", "method": {"name": "r²SCAN without spin–orbit coupling or phonons, as the bare bands' conductivity masses, averaged over each edge's carriers at 300 K", "program": "The DFT code and BoltzTraP2 26.3.1"}, "notes": ["A carrier's mass is the harmonic mean over directions.", "The distance to the next band is the least at one k-point, among the states within 0.1 eV of the edge.", "A density-of-states mass gives the effective density of states at 300 K, and can lie under the conductivity mass where a band isn't parabolic.", "Spin–orbit coupling on its heavy atoms can change the masses markedly.", "Values are capped at 50 mₑ. A heavier mass is only rough, and the interpolation's noise can make it far too light.", "Coordinates of k are in the reciprocal axes of the conventional cell.", "The remaining notes are on the crystal's structure and ground state.", "The gap in r²SCAN is typically 20 to 30% too narrow, by our tests."], "caution": "Some of these results are doubtful; see the notes after them.", "values": {"electron_mass_mₑ": 4.3, "electron_masses_by_direction_mₑ": {"along c": 2.7, "along b": 3.2, "normal to the bc plane": "over 50"}, "electron_density_of_states_mass_mₑ": 6.7, "effective_density_of_conduction_states_at_300_K_per_cm3": 4.3e+20, "conduction_bottom_at": "zone-boundary point k = (0.5, 0.5, 0)", "distance_to_the_next_conduction_band_eV": 0.0, "hole_mass_mₑ": 24, "hole_masses_by_direction_mₑ": {"at 13° from [101]": 20, "along b": 23, "at 24° from [10−1]": 33}, "hole_density_of_states_mass_mₑ": 18, "effective_density_of_valence_states_at_300_K_per_cm3": 1.9e+21, "valence_top_at": "near k = (0.42, 0, −0.39)", "distance_to_the_next_valence_band_eV": 0.0}, "structure": {"cell": {"a": 10.673, "b": 7.284, "c": 8.863, "beta": 91.33}, "sites": [["K", "4e", 0.1106, 0.1652, 0.3161], ["Sb", "4e", 0.3718, 0.7153, 0.699], ["S", "4e", 0.1478, 0.6942, 0.4293], ["S", "4e", 0.3808, 0.2042, 0.0779], ["O", "4e", 0.0389, 0.6873, 0.9319], ["O", "4e", 0.1351, 0.5401, 0.3275], ["O", "4e", 0.1853, 0.635, 0.5862], ["O", "4e", 0.2607, 0.6849, 0.8819], ["O", "4e", 0.2647, 0.196, 0.5801], ["O", "4e", 0.381, 0.0625, 0.209], ["O", "4e", 0.4059, 0.1115, 0.9363], ["O", "4e", 0.4896, 0.1729, 0.6203]], "relaxed_in": "r²SCAN", "starting_structure": "a calculated one from the Materials Project"}, "ground_state": {"method": "r²SCAN", "program": "dft", "energy_above_hull_meV_per_atom": 0, "magnetic_order": "none"}, "notes_on_the_results": {"notes": ["Electrons, whose edge lies at the zone-boundary point k = (0.5, 0.5, 0): 2.68 mₑ along c, 3.16 along b and 110 normal to the bc plane, with a harmonic mean of 4.30. Their density-of-states mass, with all bands and valleys, is 6.67 mₑ. Two bands meet at the edge, to within 5 meV."], "on_the_method": {"known_error": "We have no test on bands as narrow as its electrons' and holes', whose masses depend strongly on the functional, and whose real carriers often hop as small polarons."}}, "run_times": {"this_property": ["r²SCAN single point with band energies, 6 runs (48 atoms, 18 k-points): from 10 s (bands at 2 k-points) to 1.9 min (bands at 320 k-points) on 16 vCPUs (AMD EPYC), summing to 6.0 min.", "BoltzTraP2, band interpolation and Boltzmann transport (48 atoms, 17 bands, 277 irreducible k-points): 4 s on 4 vCPUs (Intel Xeon).", "Together these used 97 vCPU-minutes."]}}